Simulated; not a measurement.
{"material": "amorphous Zr₀.₉Sr₀.₁O₁.₉ on 4H-SiC", "family": "amorphous insulators on GaN and silicon carbide", "design": {"channel": "4H-SiC", "host": "Zr", "guest": "Sr", "share": 0.1, "nitrogen": 0}, "what": "one periodic stack of amorphous Zr₀.₉Sr₀.₁O₁.₉ and 4H-SiC(0001), with two interfaces", "formula": "Sr3Zr29C120H24O73Si120", "method": "Quenched from the melt with the learned potential PET-MAD, and partly relaxed in r²SCAN with the channel's inner planes held. The barriers use this stack's line-up, HSE06 edges for the channel, and dielectric-dependent PBE0 edges for the vibrating glass. The channel is two mirrored halves, whose backs are capped with hydrogen and face each other across a gap.", "check_against_measurements": {"summary": "Barriers for holes were compared with 18 photoemission values from three groups, mostly of simple oxides on GaN. A change of insulator within one group's values was 0.63 eV off, against 1.03 eV for predicting no change, but among the metal oxides alone it was hardly better than predicting no change. Barriers for electrons failed the same check (1.6 eV off, no better than no change), and oxynitrides, the interface's own dipole and the other properties are unchecked.", "properties": {"barrier for holes": {"bar": "missed, with an error in a change of 0.63 eV, where 0.5 was allowed and predicting no change gives 1.03", "least_change_taken_as_resolved": "0.65 eV"}}, "failed": {"barrier for electrons": "an error in a change of 1.63 eV, against a bar of 0.50 and 1.60 for predicting no change"}}, "known_limit": "Against 12 measured cases on GaN and SiC, ten of this method's conduction edges were within about 0.8 eV, as often high as low. MgO's was about 3 eV too low, and that of an oxide of Al and Ti 1.5 eV too high. So a change in the barrier for electrons between insulators was no better than predicting none.", "caveats": ["By our own rule, a cell is partly crystallised if its cations' strongest Bragg peak is over half a perfect crystal's. Glassy ones have 0.15 to 0.4 of it, and some lie between.", "The hybrid's gaps of these glasses can miss those of real films by about 2 eV either way. Silica's is 9.9 eV against a measured 8.9 (Afanas'ev and Stesmans, 2000), and MgO's barriers on GaN are 2.3 eV for holes and 0.1 for electrons, against a measured 1.2 and 2.8 (Supardan and colleagues, 2019)."], "quench_ps": 14.1, "partly_crystallised": false, "strongest_bragg_peak_of_the_cations": 0.289, "barriers_ev": {"electrons": 0.174, "holes": 2.262}, "r2scan_gap_at_one_k_point_ev": 2.543, "largest_force_left_ev_angstrom": 0.12, "structure_from_learned_potential": {"lattice_angstrom": [[9.228, 5.328, 0.0], [-9.228, 5.328, 0.0], [0.0, 0.0, 44.327]], "sites_fractional": [["Si", 0.0017, 0.5079, 0.6187], ["Si", 0.1683, 0.8354, 0.6175], ["Si", 0.999, 0.0031, 0.6201], ["Si", 0.1627, 0.3338, 0.6165], ["Si", 0.328, 0.6639, 0.617], ["Si", 0.3325, 0.1682, 0.6198], ["Si", 0.4994, 0.5036, 0.6178], ["Si", 0.6612, 0.8343, 0.6174], ["Si", 0.4992, 0.0024, 0.6195], ["Si", 0.6694, 0.3395, 0.6195], ["Si", 0.8317, 0.6696, 0.6184], ["Si", 0.8301, 0.1675, 0.6192], ["C", 0.1659, 0.6684, 0.6029], ["C", 0.3343, 0.0039, 0.6045], ["C", 0.1652, 0.1671, 0.6046], ["C", 0.3314, 0.4993, 0.6034], ["C", 0.4952, 0.8337, 0.6041], ["C", 0.4996, 0.3355, 0.6054], ["C", 0.6657, 0.6692, 0.6038], ["C", 0.8319, 0.0014, 0.6049], ["C", 0.6659, 0.1696, 0.6051], ["C", 0.8345, 0.5049, 0.6041], ["C", 0.9995, 0.837, 0.6053], ["C", 0.9963, 0.336, 0.6047], ["Si", 0.1663, 0.6668, 0.561], ["Si", 0.3339, 0.001, 0.5618], ["Si", 0.1664, 0.1662, 0.5617], ["Si", 0.3331, 0.4997, 0.561], ["Si", 0.4989, 0.8336, 0.5615], ["Si", 0.4999, 0.3334, 0.5621], ["Si", 0.6666, 0.6669, 0.5613], ["Si", 0.8334, 0.0004, 0.5618], ["Si", 0.6665, 0.1672, 0.5621], ["Si", 0.8337, 0.5009, 0.5616], ["Si", 0.9997, 0.8342, 0.562], ["Si", 0.9987, 0.3338, 0.5617], ["C", 0.1667, 0.5, 0.5473], ["C", 0.3333, 0.8333, 0.5473], ["C", 0.1667, 1.0, 0.5473], ["C", 0.3333, 0.3333, 0.5473], ["C", 0.5, 0.6667, 0.5473], ["C", 0.5, 0.1667, 0.5473], ["C", 0.6667, 0.5, 0.5473], ["C", 0.8333, 0.8333, 0.5473], ["C", 0.6667, 1.0, 0.5473], ["C", 0.8333, 0.3333, 0.5473], ["C", 0.0, 0.6667, 0.5473], ["C", 0.0, 0.1667, 0.5473], ["Si", 0.1667, 0.5, 0.5046], ["Si", 0.3333, 0.8333, 0.5046], ["Si", 0.1667, 1.0, 0.5046], ["Si", 0.3333, 0.3333, 0.5046], ["Si", 0.5, 0.6667, 0.5046], ["Si", 0.5, 0.1667, 0.5046], ["Si", 0.6667, 0.5, 0.5046], ["Si", 0.8333, 0.8333, 0.5046], ["Si", 0.6667, 1.0, 0.5046], ["Si", 0.8333, 0.3333, 0.5046], ["Si", 0.0, 0.6667, 0.5046], ["Si", 0.0, 0.1667, 0.5046], ["C", 0.1667, 0.6667, 0.4904], ["C", 0.3333, 0.0, 0.4904], ["C", 0.1667, 0.1667, 0.4904], ["C", 0.3333, 0.5, 0.4904], ["C", 0.5, 0.8333, 0.4904], ["C", 0.5, 0.3333, 0.4904], ["C", 0.6667, 0.6667, 0.4904], ["C", 0.8333, 0.0, 0.4904], ["C", 0.6667, 0.1667, 0.4904], ["C", 0.8333, 0.5, 0.4904], ["C", 0.0, 0.8333, 0.4904], ["C", 0.0, 0.3333, 0.4904], ["Si", 0.1667, 0.6667, 0.4478], ["Si", 0.3333, 0.0, 0.4478], ["Si", 0.1667, 0.1667, 0.4478], ["Si", 0.3333, 0.5, 0.4478], ["Si", 0.5, 0.8333, 0.4478], ["Si", 0.5, 0.3333, 0.4478], ["Si", 0.6667, 0.6667, 0.4478], ["Si", 0.8333, 0.0, 0.4478], ["Si", 0.6667, 0.1667, 0.4478], ["Si", 0.8333, 0.5, 0.4478], ["Si", 0.0, 0.8333, 0.4478], ["Si", 0.0, 0.3333, 0.4478], ["C", 1.0, 0.5, 0.4337], ["C", 0.1667, 0.8333, 0.4337], ["C", 0.0, 0.0, 0.4337], ["C", 0.1667, 0.3333, 0.4337], ["C", 0.3333, 0.6667, 0.4337], ["C", 0.3333, 0.1667, 0.4337], ["C", 0.5, 0.5, 0.4337], ["C", 0.6667, 0.8333, 0.4337], ["C", 0.5, 1.0, 0.4337], ["C", 0.6667, 0.3333, 0.4337], ["C", 0.8333, 0.6667, 0.4337], ["C", 0.8333, 0.1667, 0.4337], ["Si", 1.0, 0.5, 0.391], ["Si", 0.1667, 0.8333, 0.391], ["Si", 0.0, 0.0, 0.391], ["Si", 0.1667, 0.3333, 0.391], ["Si", 0.3333, 0.6667, 0.391], ["Si", 0.3333, 0.1667, 0.391], ["Si", 0.5, 0.5, 0.391], ["Si", 0.6667, 0.8333, 0.391], ["Si", 0.5, 1.0, 0.391], ["Si", 0.6667, 0.3333, 0.391], ["Si", 0.8333, 0.6667, 0.391], ["Si", 0.8333, 0.1667, 0.391], ["C", 0.1667, 0.6667, 0.3768], ["C", 0.3333, 0.0, 0.3768], ["C", 0.1667, 0.1667, 0.3768], ["C", 0.3333, 0.5, 0.3768], ["C", 0.5, 0.8333, 0.3768], ["C", 0.5, 0.3333, 0.3768], ["C", 0.6667, 0.6667, 0.3768], ["C", 0.8333, 0.0, 0.3768], ["C", 0.6667, 0.1667, 0.3768], ["C", 0.8333, 0.5, 0.3768], ["C", 0.0, 0.8333, 0.3768], ["C", 0.0, 0.3333, 0.3768], ["H", 0.1667, 0.6667, 0.3527], ["H", 0.3333, 0.0, 0.3527], ["H", 0.1667, 0.1667, 0.3527], ["H", 0.3333, 0.5, 0.3527], ["H", 0.5, 0.8333, 0.3527], ["H", 0.5, 0.3333, 0.3527], ["H", 0.6667, 0.6667, 0.3527], ["H", 0.8333, 0.0, 0.3527], ["H", 0.6667, 0.1667, 0.3527], ["H", 0.8333, 0.5, 0.3527], ["H", 0.0, 0.8333, 0.3527], ["H", 0.0, 0.3333, 0.3527], ["Si", 0.0016, 0.5049, 0.9991], ["Si", 0.167, 0.8374, 0.0006], ["Si", 0.0017, 0.0053, 0.0002], ["Si", 0.1662, 0.3353, 0.0002], ["Si", 0.3339, 0.672, 0.0011], ["Si", 0.3312, 0.1657, 0.9981], ["Si", 0.4994, 0.5041, 0.9987], ["Si", 0.6626, 0.8334, 0.9993], ["Si", 0.4992, 0.0016, 0.0015], ["Si", 0.6689, 0.3352, 0.9987], ["Si", 0.8329, 0.6745, 0.9983], ["Si", 0.8374, 0.1732, 0.9988], ["C", 0.1664, 0.67, 0.0141], ["C", 0.3324, 0.002, 0.0148], ["C", 0.167, 0.17, 0.0141], ["C", 0.333, 0.5028, 0.0136], ["C", 0.5002, 0.8352, 0.0151], ["C", 0.5004, 0.3359, 0.0122], ["C", 0.6659, 0.6686, 0.0136], ["C", 0.8323, 0.0025, 0.0127], ["C", 0.669, 0.1696, 0.0136], ["C", 0.8341, 0.5057, 0.0126], ["C", 0.9999, 0.8371, 0.0137], ["C", 0.0015, 0.3382, 0.0141], ["Si", 0.1665, 0.6671, 0.0568], ["Si", 0.333, 0.0005, 0.0569], ["Si", 0.1669, 0.1672, 0.0566], ["Si", 0.3334, 0.5003, 0.0566], ["Si", 0.5002, 0.8334, 0.0572], ["Si", 0.5001, 0.3337, 0.0558], ["Si", 0.6666, 0.6666, 0.0564], ["Si", 0.833, 0.0005, 0.0562], ["Si", 0.6674, 0.1675, 0.0564], ["Si", 0.8333, 0.5012, 0.056], ["Si", 0.9999, 0.8339, 0.0566], ["Si", 0.0001, 0.3342, 0.0566], ["C", 0.1667, 0.5, 0.0709], ["C", 0.3333, 0.8333, 0.0709], ["C", 0.1667, 1.0, 0.0709], ["C", 0.3333, 0.3333, 0.0709], ["C", 0.5, 0.6667, 0.0709], ["C", 0.5, 0.1667, 0.0709], ["C", 0.6667, 0.5, 0.0709], ["C", 0.8333, 0.8333, 0.0709], ["C", 0.6667, 1.0, 0.0709], ["C", 0.8333, 0.3333, 0.0709], ["C", 0.0, 0.6667, 0.0709], ["C", 0.0, 0.1667, 0.0709], ["Si", 0.1667, 0.5, 0.1136], ["Si", 0.3333, 0.8333, 0.1136], ["Si", 0.1667, 1.0, 0.1136], ["Si", 0.3333, 0.3333, 0.1136], ["Si", 0.5, 0.6667, 0.1136], ["Si", 0.5, 0.1667, 0.1136], ["Si", 0.6667, 0.5, 0.1136], ["Si", 0.8333, 0.8333, 0.1136], ["Si", 0.6667, 1.0, 0.1136], ["Si", 0.8333, 0.3333, 0.1136], ["Si", 0.0, 0.6667, 0.1136], ["Si", 0.0, 0.1667, 0.1136], ["C", 0.1667, 0.6667, 0.1278], ["C", 0.3333, 0.0, 0.1278], ["C", 0.1667, 0.1667, 0.1278], ["C", 0.3333, 0.5, 0.1278], ["C", 0.5, 0.8333, 0.1278], ["C", 0.5, 0.3333, 0.1278], ["C", 0.6667, 0.6667, 0.1278], ["C", 0.8333, 0.0, 0.1278], ["C", 0.6667, 0.1667, 0.1278], ["C", 0.8333, 0.5, 0.1278], ["C", 0.0, 0.8333, 0.1278], ["C", 0.0, 0.3333, 0.1278], ["Si", 0.1667, 0.6667, 0.1704], ["Si", 0.3333, 0.0, 0.1704], ["Si", 0.1667, 0.1667, 0.1704], ["Si", 0.3333, 0.5, 0.1704], ["Si", 0.5, 0.8333, 0.1704], ["Si", 0.5, 0.3333, 0.1704], ["Si", 0.6667, 0.6667, 0.1704], ["Si", 0.8333, 0.0, 0.1704], ["Si", 0.6667, 0.1667, 0.1704], ["Si", 0.8333, 0.5, 0.1704], ["Si", 0.0, 0.8333, 0.1704], ["Si", 0.0, 0.3333, 0.1704], ["C", 1.0, 0.5, 0.1845], ["C", 0.1667, 0.8333, 0.1845], ["C", 0.0, 0.0, 0.1845], ["C", 0.1667, 0.3333, 0.1845], ["C", 0.3333, 0.6667, 0.1845], ["C", 0.3333, 0.1667, 0.1845], ["C", 0.5, 0.5, 0.1845], ["C", 0.6667, 0.8333, 0.1845], ["C", 0.5, 1.0, 0.1845], ["C", 0.6667, 0.3333, 0.1845], ["C", 0.8333, 0.6667, 0.1845], ["C", 0.8333, 0.1667, 0.1845], ["Si", 1.0, 0.5, 0.2272], ["Si", 0.1667, 0.8333, 0.2272], ["Si", 0.0, 0.0, 0.2272], ["Si", 0.1667, 0.3333, 0.2272], ["Si", 0.3333, 0.6667, 0.2272], ["Si", 0.3333, 0.1667, 0.2272], ["Si", 0.5, 0.5, 0.2272], ["Si", 0.6667, 0.8333, 0.2272], ["Si", 0.5, 1.0, 0.2272], ["Si", 0.6667, 0.3333, 0.2272], ["Si", 0.8333, 0.6667, 0.2272], ["Si", 0.8333, 0.1667, 0.2272], ["C", 0.1667, 0.6667, 0.2414], ["C", 0.3333, 0.0, 0.2414], ["C", 0.1667, 0.1667, 0.2414], ["C", 0.3333, 0.5, 0.2414], ["C", 0.5, 0.8333, 0.2414], ["C", 0.5, 0.3333, 0.2414], ["C", 0.6667, 0.6667, 0.2414], ["C", 0.8333, 0.0, 0.2414], ["C", 0.6667, 0.1667, 0.2414], ["C", 0.8333, 0.5, 0.2414], ["C", 0.0, 0.8333, 0.2414], ["C", 0.0, 0.3333, 0.2414], ["H", 0.1667, 0.6667, 0.2656], ["H", 0.3333, 0.0, 0.2656], ["H", 0.1667, 0.1667, 0.2656], ["H", 0.3333, 0.5, 0.2656], ["H", 0.5, 0.8333, 0.2656], ["H", 0.5, 0.3333, 0.2656], ["H", 0.6667, 0.6667, 0.2656], ["H", 0.8333, 0.0, 0.2656], ["H", 0.6667, 0.1667, 0.2656], ["H", 0.8333, 0.5, 0.2656], ["H", 0.0, 0.8333, 0.2656], ["H", 0.0, 0.3333, 0.2656], ["O", 0.1724, 0.7855, 0.7806], ["Zr", 0.2069, 0.7233, 0.6869], ["O", 0.1385, 0.0107, 0.8223], ["O", 0.3309, 0.6785, 0.9635], ["Zr", 0.1363, 0.3481, 0.7478], ["O", 0.2549, 0.9224, 0.7085], ["Zr", 0.6705, 0.6838, 0.6842], ["Zr", 0.3084, 0.5112, 0.9337], ["O", 0.3406, 0.3661, 0.7603], ["O", 0.7424, 0.6553, 0.8376], ["O", 0.314, 0.9096, 0.8539], ["Zr", 0.9952, 0.1725, 0.683], ["O", 0.5025, 0.0026, 0.9073], ["O", 0.1589, 0.581, 0.8352], ["O", 0.862, 0.1951, 0.9619], ["O", 0.6902, 0.3614, 0.6556], ["Zr", 0.9476, 0.7984, 0.813], ["Zr", 0.7797, 0.2474, 0.7483], ["Zr", 0.1034, 0.8421, 0.7446], ["Zr", 0.9173, 0.1352, 0.8191], ["O", 0.8361, 0.1609, 0.6568], ["O", 0.7229, 0.3901, 0.8458], ["O", 0.4921, 0.5157, 0.9612], ["O", 0.6376, 0.0504, 0.731], ["Zr", 0.2759, 0.3744, 0.8633], ["O", 0.1764, 0.8284, 0.6536], ["Zr", 0.2651, 0.1776, 0.7903], ["Zr", 0.6397, 0.7794, 0.8436], ["O", 0.7173, 0.4329, 0.9076], ["O", 0.7664, 0.1351, 0.7906], ["Sr", 0.4749, 0.2926, 0.9246], ["O", 0.2949, 0.6749, 0.9065], ["O", 0.0238, 0.7629, 0.8549], ["Zr", 0.5584, 0.4417, 0.7398], ["Sr", 0.509, 0.0125, 0.8145], ["O", 0.0645, 0.1902, 0.7846], ["O", 0.1535, 0.3328, 0.654], ["O", 0.0644, 0.2587, 0.8488], ["O", 0.3112, 0.3508, 0.8183], ["O", 0.8367, 0.7014, 0.961], ["O", 0.2091, 0.2658, 0.7049], ["O", 0.3215, 0.1531, 0.9623], ["O", 0.7275, 0.8632, 0.7076], ["O", 0.8594, 0.2288, 0.9058], ["Zr", 0.3441, 0.8563, 0.935], ["O", 0.8322, 0.341, 0.7087], ["O", 0.9352, 0.8309, 0.7674], ["O", 0.4978, 0.5213, 0.655], ["O", 0.8996, 0.5855, 0.8017], ["O", 0.1741, 0.4963, 0.7111], ["Zr", 0.4123, 0.5508, 0.798], ["O", 0.0096, 0.0125, 0.9625], ["O", 0.9458, 0.1798, 0.7275], ["O", 0.0792, 0.0349, 0.9037], ["O", 0.8204, 0.6678, 0.6559], ["Zr", 0.0177, 0.8629, 0.9325], ["O", 0.0114, 0.5307, 0.656], ["O", 0.5959, 0.5519, 0.7822], ["Zr", 0.689, 0.022, 0.8952], ["O", 0.6486, 0.8286, 0.6543], ["Zr", 0.1982, 0.004, 0.8675], ["O", 0.0294, 0.6689, 0.7139], ["O", 0.3282, 0.165, 0.6567], ["O", 0.8174, 0.9709, 0.9198], ["O", 0.5094, 0.0018, 0.6562], ["O", 0.4649, 0.5248, 0.9067], ["Zr", 0.5908, 0.943, 0.6914], ["O", 0.7041, 0.0144, 0.8496], ["O", 0.4919, 0.2611, 0.717], ["O", 0.168, 0.3492, 0.9055], ["O", 0.185, 0.8637, 0.906], ["O", 0.6101, 0.7963, 0.8887], ["Zr", 0.6716, 0.4323, 0.8065], ["O", 0.4883, 0.5551, 0.7122], ["O", 0.4093, 0.7771, 0.7028], ["O", 0.8391, 0.7306, 0.9041], ["O", 0.1661, 0.3351, 0.9625], ["O", 0.6827, 0.3316, 0.9617], ["O", 0.9829, 0.3952, 0.7678], ["O", 0.4857, 0.9856, 0.9653], ["Zr", 0.3045, 0.1302, 0.7013], ["O", 0.6939, 0.3725, 0.7635], ["O", 0.9883, 0.5498, 0.8938], ["O", 0.0019, 0.5064, 0.9619], ["Zr", 0.8443, 0.496, 0.6853], ["O", 0.3061, 0.6378, 0.6539], ["Zr", 0.0884, 0.5771, 0.7938], ["Zr", 0.1791, 0.7004, 0.8718], ["Zr", 0.8504, 0.3857, 0.9314], ["O", 0.6437, 0.815, 0.9626], ["O", 0.2125, 0.066, 0.7491], ["Zr", 0.3142, 0.4864, 0.684], ["O", 0.4384, 0.5832, 0.845], ["O", 0.7338, 0.5701, 0.7126], ["O", 0.2532, 0.5513, 0.7747], ["O", 0.8437, 0.9173, 0.8185], ["O", 0.0013, 0.0191, 0.6578], ["O", 0.1633, 0.8352, 0.9628], ["O", 0.4707, 0.224, 0.8011], ["Sr", 0.7506, 0.912, 0.7606], ["Zr", 0.9985, 0.1636, 0.9298], ["O", 0.329, 0.2213, 0.8723], ["Zr", 0.6632, 0.7129, 0.9271], ["Zr", 0.8254, 0.5655, 0.8736], ["O", 0.543, 0.7817, 0.8036]]}, "structure_after_r2scan": {"lattice_angstrom": [[9.228, 5.328, 0.0], [-9.228, 5.328, 0.0], [0.0, 0.0, 44.327]], "sites_fractional": [["Si", 0.0026, 0.5055, 0.618], ["Si", 0.1669, 0.8377, 0.6165], ["Si", 0.9996, 0.0037, 0.6203], ["Si", 0.1677, 0.3331, 0.6173], ["Si", 0.3286, 0.6628, 0.6155], ["Si", 0.3344, 0.167, 0.6188], ["Si", 0.499, 0.5017, 0.6173], ["Si", 0.6633, 0.8317, 0.6182], ["Si", 0.4987, 0.9964, 0.6202], ["Si", 0.6694, 0.3359, 0.6194], ["Si", 0.8333, 0.6668, 0.6185], ["Si", 0.8333, 0.1664, 0.6198], ["C", 0.1659, 0.6695, 0.6028], ["C", 0.3363, 0.0021, 0.6043], ["C", 0.1669, 0.1663, 0.6044], ["C", 0.3325, 0.4984, 0.6029], ["C", 0.4977, 0.8315, 0.6041], ["C", 0.5014, 0.3349, 0.6051], ["C", 0.6671, 0.6672, 0.6041], ["C", 0.8317, 0.9997, 0.605], ["C", 0.6658, 0.1658, 0.606], ["C", 0.8347, 0.5017, 0.6041], ["C", 0.9981, 0.836, 0.605], ["C", 0.0001, 0.3351, 0.6051], ["Si", 0.1662, 0.667, 0.5608], ["Si", 0.3345, 0.0006, 0.5617], ["Si", 0.1665, 0.1661, 0.5617], ["Si", 0.3332, 0.4992, 0.5608], ["Si", 0.4998, 0.8335, 0.5615], ["Si", 0.5003, 0.3335, 0.5619], ["Si", 0.667, 0.6668, 0.5615], ["Si", 0.8331, 0.9999, 0.5621], ["Si", 0.6663, 0.1661, 0.5624], ["Si", 0.8336, 0.5003, 0.5616], ["Si", 0.9992, 0.834, 0.5618], ["Si", 0.9996, 0.3335, 0.5618], ["C", 0.1667, 0.5, 0.5473], ["C", 0.3333, 0.8333, 0.5473], ["C", 0.1667, 1.0, 0.5473], ["C", 0.3333, 0.3333, 0.5473], ["C", 0.5, 0.6667, 0.5473], ["C", 0.5, 0.1667, 0.5473], ["C", 0.6667, 0.5, 0.5473], ["C", 0.8333, 0.8333, 0.5473], ["C", 0.6667, 1.0, 0.5473], ["C", 0.8333, 0.3333, 0.5473], ["C", 0.0, 0.6667, 0.5473], ["C", 0.0, 0.1667, 0.5473], ["Si", 0.1667, 0.5, 0.5046], ["Si", 0.3333, 0.8333, 0.5046], ["Si", 0.1667, 1.0, 0.5046], ["Si", 0.3333, 0.3333, 0.5046], ["Si", 0.5, 0.6667, 0.5046], ["Si", 0.5, 0.1667, 0.5046], ["Si", 0.6667, 0.5, 0.5046], ["Si", 0.8333, 0.8333, 0.5046], ["Si", 0.6667, 1.0, 0.5046], ["Si", 0.8333, 0.3333, 0.5046], ["Si", 0.0, 0.6667, 0.5046], ["Si", 0.0, 0.1667, 0.5046], ["C", 0.1667, 0.6667, 0.4904], ["C", 0.3333, 0.0, 0.4904], ["C", 0.1667, 0.1667, 0.4904], ["C", 0.3333, 0.5, 0.4904], ["C", 0.5, 0.8333, 0.4904], ["C", 0.5, 0.3333, 0.4904], ["C", 0.6667, 0.6667, 0.4904], ["C", 0.8333, 0.0, 0.4904], ["C", 0.6667, 0.1667, 0.4904], ["C", 0.8333, 0.5, 0.4904], ["C", 0.0, 0.8333, 0.4904], ["C", 0.0, 0.3333, 0.4904], ["Si", 0.1667, 0.6667, 0.4478], ["Si", 0.3333, 0.0, 0.4478], ["Si", 0.1667, 0.1667, 0.4478], ["Si", 0.3333, 0.5, 0.4478], ["Si", 0.5, 0.8333, 0.4478], ["Si", 0.5, 0.3333, 0.4478], ["Si", 0.6667, 0.6667, 0.4478], ["Si", 0.8333, 0.0, 0.4478], ["Si", 0.6667, 0.1667, 0.4478], ["Si", 0.8333, 0.5, 0.4478], ["Si", 0.0, 0.8333, 0.4478], ["Si", 0.0, 0.3333, 0.4478], ["C", 1.0, 0.5, 0.4337], ["C", 0.1667, 0.8333, 0.4337], ["C", 0.0, 0.0, 0.4337], ["C", 0.1667, 0.3333, 0.4337], ["C", 0.3333, 0.6667, 0.4337], ["C", 0.3333, 0.1667, 0.4337], ["C", 0.5, 0.5, 0.4337], ["C", 0.6667, 0.8333, 0.4337], ["C", 0.5, 1.0, 0.4337], ["C", 0.6667, 0.3333, 0.4337], ["C", 0.8333, 0.6667, 0.4337], ["C", 0.8333, 0.1667, 0.4337], ["Si", 1.0, 0.5, 0.391], ["Si", 0.1667, 0.8333, 0.391], ["Si", 0.0, 0.0, 0.391], ["Si", 0.1667, 0.3333, 0.391], ["Si", 0.3333, 0.6667, 0.391], ["Si", 0.3333, 0.1667, 0.391], ["Si", 0.5, 0.5, 0.391], ["Si", 0.6667, 0.8333, 0.391], ["Si", 0.5, 1.0, 0.391], ["Si", 0.6667, 0.3333, 0.391], ["Si", 0.8333, 0.6667, 0.391], ["Si", 0.8333, 0.1667, 0.391], ["C", 0.1667, 0.6667, 0.3768], ["C", 0.3333, 0.0, 0.3768], ["C", 0.1667, 0.1667, 0.3768], ["C", 0.3333, 0.5, 0.3768], ["C", 0.5, 0.8333, 0.3768], ["C", 0.5, 0.3333, 0.3768], ["C", 0.6667, 0.6667, 0.3768], ["C", 0.8333, 0.0, 0.3768], ["C", 0.6667, 0.1667, 0.3768], ["C", 0.8333, 0.5, 0.3768], ["C", 0.0, 0.8333, 0.3768], ["C", 0.0, 0.3333, 0.3768], ["H", 0.1667, 0.6667, 0.3527], ["H", 0.3333, 0.0, 0.3527], ["H", 0.1667, 0.1667, 0.3527], ["H", 0.3333, 0.5, 0.3527], ["H", 0.5, 0.8333, 0.3527], ["H", 0.5, 0.3333, 0.3527], ["H", 0.6667, 0.6667, 0.3527], ["H", 0.8333, 0.0, 0.3527], ["H", 0.6667, 0.1667, 0.3527], ["H", 0.8333, 0.5, 0.3527], ["H", 0.0, 0.8333, 0.3527], ["H", 0.0, 0.3333, 0.3527], ["Si", 0.0002, 0.4999, 0.9994], ["Si", 0.1679, 0.8333, 0.0008], ["Si", 0.0027, 0.9995, 0.0005], ["Si", 0.1647, 0.3302, 0.0004], ["Si", 0.3331, 0.6652, 0.0012], ["Si", 0.3314, 0.1645, 0.9987], ["Si", 0.5006, 0.5, 0.0], ["Si", 0.6621, 0.8286, 0.9987], ["Si", 0.4968, 0.9974, 0.001], ["Si", 0.6691, 0.3308, 0.999], ["Si", 0.8323, 0.6693, 0.9996], ["Si", 0.8366, 0.167, 0.9991], ["C", 0.1664, 0.6657, 0.014], ["C", 0.3321, 0.9997, 0.0148], ["C", 0.1662, 0.1662, 0.0145], ["C", 0.3324, 0.4977, 0.014], ["C", 0.4996, 0.8316, 0.0145], ["C", 0.5015, 0.3326, 0.0129], ["C", 0.6662, 0.6661, 0.0142], ["C", 0.8324, 0.9973, 0.0125], ["C", 0.6677, 0.1642, 0.0135], ["C", 0.8336, 0.5015, 0.0131], ["C", 0.0006, 0.8325, 0.0141], ["C", 0.0003, 0.3338, 0.0141], ["Si", 0.1664, 0.6663, 0.0568], ["Si", 0.3328, 0.0001, 0.0569], ["Si", 0.1666, 0.1666, 0.0568], ["Si", 0.333, 0.4993, 0.0568], ["Si", 0.5002, 0.8329, 0.0568], ["Si", 0.5005, 0.3331, 0.056], ["Si", 0.6666, 0.6664, 0.0567], ["Si", 0.8328, 0.9994, 0.0561], ["Si", 0.667, 0.1662, 0.0564], ["Si", 0.8331, 0.5003, 0.0562], ["Si", 0.0002, 0.8332, 0.0568], ["Si", 0.9999, 0.3334, 0.0566], ["C", 0.1667, 0.5, 0.0709], ["C", 0.3333, 0.8333, 0.0709], ["C", 0.1667, 1.0, 0.0709], ["C", 0.3333, 0.3333, 0.0709], ["C", 0.5, 0.6667, 0.0709], ["C", 0.5, 0.1667, 0.0709], ["C", 0.6667, 0.5, 0.0709], ["C", 0.8333, 0.8333, 0.0709], ["C", 0.6667, 1.0, 0.0709], ["C", 0.8333, 0.3333, 0.0709], ["C", 0.0, 0.6667, 0.0709], ["C", 0.0, 0.1667, 0.0709], ["Si", 0.1667, 0.5, 0.1136], ["Si", 0.3333, 0.8333, 0.1136], ["Si", 0.1667, 1.0, 0.1136], ["Si", 0.3333, 0.3333, 0.1136], ["Si", 0.5, 0.6667, 0.1136], ["Si", 0.5, 0.1667, 0.1136], ["Si", 0.6667, 0.5, 0.1136], ["Si", 0.8333, 0.8333, 0.1136], ["Si", 0.6667, 1.0, 0.1136], ["Si", 0.8333, 0.3333, 0.1136], ["Si", 0.0, 0.6667, 0.1136], ["Si", 0.0, 0.1667, 0.1136], ["C", 0.1667, 0.6667, 0.1278], ["C", 0.3333, 0.0, 0.1278], ["C", 0.1667, 0.1667, 0.1278], ["C", 0.3333, 0.5, 0.1278], ["C", 0.5, 0.8333, 0.1278], ["C", 0.5, 0.3333, 0.1278], ["C", 0.6667, 0.6667, 0.1278], ["C", 0.8333, 0.0, 0.1278], ["C", 0.6667, 0.1667, 0.1278], ["C", 0.8333, 0.5, 0.1278], ["C", 0.0, 0.8333, 0.1278], ["C", 0.0, 0.3333, 0.1278], ["Si", 0.1667, 0.6667, 0.1704], ["Si", 0.3333, 0.0, 0.1704], ["Si", 0.1667, 0.1667, 0.1704], ["Si", 0.3333, 0.5, 0.1704], ["Si", 0.5, 0.8333, 0.1704], ["Si", 0.5, 0.3333, 0.1704], ["Si", 0.6667, 0.6667, 0.1704], ["Si", 0.8333, 0.0, 0.1704], ["Si", 0.6667, 0.1667, 0.1704], ["Si", 0.8333, 0.5, 0.1704], ["Si", 0.0, 0.8333, 0.1704], ["Si", 0.0, 0.3333, 0.1704], ["C", 1.0, 0.5, 0.1845], ["C", 0.1667, 0.8333, 0.1845], ["C", 0.0, 0.0, 0.1845], ["C", 0.1667, 0.3333, 0.1845], ["C", 0.3333, 0.6667, 0.1845], ["C", 0.3333, 0.1667, 0.1845], ["C", 0.5, 0.5, 0.1845], ["C", 0.6667, 0.8333, 0.1845], ["C", 0.5, 1.0, 0.1845], ["C", 0.6667, 0.3333, 0.1845], ["C", 0.8333, 0.6667, 0.1845], ["C", 0.8333, 0.1667, 0.1845], ["Si", 1.0, 0.5, 0.2272], ["Si", 0.1667, 0.8333, 0.2272], ["Si", 0.0, 0.0, 0.2272], ["Si", 0.1667, 0.3333, 0.2272], ["Si", 0.3333, 0.6667, 0.2272], ["Si", 0.3333, 0.1667, 0.2272], ["Si", 0.5, 0.5, 0.2272], ["Si", 0.6667, 0.8333, 0.2272], ["Si", 0.5, 1.0, 0.2272], ["Si", 0.6667, 0.3333, 0.2272], ["Si", 0.8333, 0.6667, 0.2272], ["Si", 0.8333, 0.1667, 0.2272], ["C", 0.1667, 0.6667, 0.2414], ["C", 0.3333, 0.0, 0.2414], ["C", 0.1667, 0.1667, 0.2414], ["C", 0.3333, 0.5, 0.2414], ["C", 0.5, 0.8333, 0.2414], ["C", 0.5, 0.3333, 0.2414], ["C", 0.6667, 0.6667, 0.2414], ["C", 0.8333, 0.0, 0.2414], ["C", 0.6667, 0.1667, 0.2414], ["C", 0.8333, 0.5, 0.2414], ["C", 0.0, 0.8333, 0.2414], ["C", 0.0, 0.3333, 0.2414], ["H", 0.1667, 0.6667, 0.2656], ["H", 0.3333, 0.0, 0.2656], ["H", 0.1667, 0.1667, 0.2656], ["H", 0.3333, 0.5, 0.2656], ["H", 0.5, 0.8333, 0.2656], ["H", 0.5, 0.3333, 0.2656], ["H", 0.6667, 0.6667, 0.2656], ["H", 0.8333, 0.0, 0.2656], ["H", 0.6667, 0.1667, 0.2656], ["H", 0.8333, 0.5, 0.2656], ["H", 0.0, 0.8333, 0.2656], ["H", 0.0, 0.3333, 0.2656], ["O", 0.1881, 0.7381, 0.7814], ["Zr", 0.1969, 0.7191, 0.6815], ["O", 0.1437, 0.9668, 0.8235], ["O", 0.3295, 0.6616, 0.9635], ["Zr", 0.1302, 0.287, 0.7506], ["O", 0.2678, 0.8967, 0.7087], ["Zr", 0.6682, 0.6556, 0.6839], ["Zr", 0.3187, 0.4907, 0.9338], ["O", 0.343, 0.3198, 0.7609], ["O", 0.7484, 0.6109, 0.8377], ["O", 0.3203, 0.8711, 0.855], ["Zr", 0.0062, 0.1811, 0.6846], ["O", 0.5132, 0.9637, 0.9075], ["O", 0.1719, 0.5387, 0.8362], ["O", 0.8589, 0.1815, 0.962], ["O", 0.6895, 0.3524, 0.6559], ["Zr", 0.9534, 0.7569, 0.8138], ["Zr", 0.7783, 0.2082, 0.748], ["Zr", 0.125, 0.8087, 0.7469], ["Zr", 0.9088, 0.0892, 0.8198], ["O", 0.8472, 0.1667, 0.6569], ["O", 0.7468, 0.3574, 0.8447], ["O", 0.4985, 0.5116, 0.9627], ["O", 0.6212, 0.0195, 0.7294], ["Zr", 0.2728, 0.3335, 0.8624], ["O", 0.1681, 0.8418, 0.6532], ["Zr", 0.275, 0.1368, 0.7931], ["Zr", 0.6431, 0.7341, 0.844], ["O", 0.7186, 0.3799, 0.9058], ["O", 0.7598, 0.0855, 0.7892], ["Sr", 0.4781, 0.2627, 0.924], ["O", 0.3042, 0.647, 0.9066], ["O", 0.0292, 0.72, 0.8548], ["Zr", 0.5554, 0.404, 0.7396], ["Sr", 0.5073, 0.963, 0.8134], ["O", 0.0553, 0.1267, 0.7843], ["O", 0.1735, 0.3363, 0.6549], ["O", 0.0585, 0.2092, 0.8492], ["O", 0.2938, 0.312, 0.817], ["O", 0.8339, 0.6918, 0.9622], ["O", 0.1714, 0.1685, 0.7104], ["O", 0.3229, 0.1595, 0.9629], ["O", 0.6951, 0.8165, 0.71], ["O", 0.8701, 0.1946, 0.9064], ["Zr", 0.3471, 0.8325, 0.9354], ["O", 0.8416, 0.3205, 0.7096], ["O", 0.9531, 0.7944, 0.7679], ["O", 0.4934, 0.5161, 0.6548], ["O", 0.9088, 0.5484, 0.8003], ["O", 0.1469, 0.3982, 0.7097], ["Zr", 0.4138, 0.5111, 0.7977], ["O", 0.0146, 0.9988, 0.9631], ["O", 0.9257, 0.136, 0.7289], ["O", 0.0955, 0.0131, 0.9046], ["O", 0.8243, 0.6586, 0.656], ["Zr", 0.0174, 0.8402, 0.9327], ["O", 0.0142, 0.5294, 0.6555], ["O", 0.5968, 0.5126, 0.7827], ["Zr", 0.7011, 0.9884, 0.895], ["O", 0.6506, 0.8183, 0.6555], ["Zr", 0.2065, 0.9674, 0.868], ["O", 0.0358, 0.6439, 0.7123], ["O", 0.3368, 0.1645, 0.6554], ["O", 0.8348, 0.9393, 0.9197], ["O", 0.4966, 0.9761, 0.6574], ["O", 0.4808, 0.5015, 0.909], ["Zr", 0.5691, 0.9012, 0.6926], ["O", 0.7117, 0.9782, 0.8491], ["O", 0.4898, 0.232, 0.715], ["O", 0.1843, 0.3209, 0.9057], ["O", 0.1848, 0.8283, 0.9062], ["O", 0.6237, 0.7656, 0.8885], ["Zr", 0.68, 0.3965, 0.807], ["O", 0.4818, 0.5176, 0.7123], ["O", 0.3822, 0.716, 0.7025], ["O", 0.843, 0.6901, 0.9054], ["O", 0.1629, 0.3261, 0.9626], ["O", 0.6849, 0.3247, 0.9622], ["O", 0.9796, 0.3423, 0.771], ["O", 0.4772, 0.9799, 0.9647], ["Zr", 0.3041, 0.0987, 0.6977], ["O", 0.6906, 0.3326, 0.7633], ["O", 0.9957, 0.5126, 0.8949], ["O", 0.9967, 0.4962, 0.9622], ["Zr", 0.8439, 0.4709, 0.6862], ["O", 0.3029, 0.6383, 0.6521], ["Zr", 0.092, 0.5291, 0.795], ["Zr", 0.1834, 0.6608, 0.8724], ["Zr", 0.8529, 0.3517, 0.9334], ["O", 0.643, 0.8058, 0.9619], ["O", 0.243, 0.0208, 0.7555], ["Zr", 0.3236, 0.5034, 0.6851], ["O", 0.4504, 0.5339, 0.8454], ["O", 0.7331, 0.5443, 0.7126], ["O", 0.2502, 0.5004, 0.7734], ["O", 0.8458, 0.8723, 0.8188], ["O", 0.0033, 0.0237, 0.6573], ["O", 0.1659, 0.8271, 0.963], ["O", 0.479, 0.1923, 0.8053], ["Sr", 0.7885, 0.8932, 0.7589], ["Zr", 0.0103, 0.1412, 0.9296], ["O", 0.3336, 0.1863, 0.8707], ["Zr", 0.6701, 0.6871, 0.9295], ["Zr", 0.8312, 0.5255, 0.8747], ["O", 0.538, 0.7372, 0.8056]]}, "definitions": "The barrier for holes is the channel's valence edge less the insulator's, and that for electrons is the insulator's conduction edge less the channel's. By our own rule, the glass's valence edge passes over one filled level for every 20 anions, which in oxides usually puts it 0.2 to 0.7 eV under the highest, and with nitrogen can put it further. Its conduction edge passes over up to as many empty levels that are spread over fewer than ten atoms.", "run_times": ["r²SCAN and HSE06 on the channel's crystal (8 atoms): 8 s on 16 vCPUs (Intel Xeon).", "melt, quench and vibrations of the glass with PET-MAD, 6 runs (99 atoms): 1,407 to 3,397 s each on 4 vCPUs (AMD EPYC).", "r²SCAN relaxation of the glass in the DFT code, 6 runs (99 atoms): 95 to 653 s each on 16 vCPUs (AMD EPYC, Intel Xeon).", "levels of the glass in the DFT code, once with HSE06 and twice with dielectric-dependent PBE0, 6 runs (99 atoms): 239 to 383 s each on 16 vCPUs (AMD EPYC, Intel Xeon).", "melt and quench of the insulator on the channel with PET-MAD, 10 runs (273 atoms): 1,132 to 1,866 s each on 16 vCPUs (AMD EPYC).", "r²SCAN relaxation of the stack in the DFT code, 10 runs (369 atoms): 222 to 398 s each on 16 vCPUs (AMD EPYC, Intel Xeon)."]}